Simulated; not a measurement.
{"material": "amorphous SiO₂/largely crystalline HfO₂ with an oxide layer of 75% Nb and 25% Li", "family": "dipole layers between amorphous silica and largely crystalline hafnia", "design": {"dopant": "Li", "codopant": "Nb", "share": 75}, "added_cations_1e14_per_cm2": {"Li": 1.81, "Nb": 5.44}, "method": "Learned potentials made this structure. NEP89 quenched the two films, and PET-MAD relaxed them, and then, with every mass set to 25 u, melted the middle of the stack at 5000 K, held it at 3200 K for 4.5 ps, cooled it to 1400 K in 9 ps and then to 100 K, and relaxed it. r²SCAN at 500 eV (PAW, Γ point, dipole correction) then relaxed it for up to 12 steps, towards 0.12 eV/Å. Atoms tagged 0 stayed where the potentials put them, and those tagged 2 moved as one body. The undoped stacks' and crystalline oxides' values were calculated beforehand in the DFT code, with the same PAW files. A threshold shift is the vacuum step of a blank, which is the same stack with a layer of HfO₂, less this stack's.", "check_against_measurements": "This method missed its check: for six elements, differences between mean shifts were 0.32 V off, where 0.25 was allowed and predicting no change gives 0.44. That supports a large change's direction, and not its size. The other quantities are unchecked. No measured shift was compared for Li. No measured shift was compared for Nb.", "limits": "There is no silicon channel, gate metal or fixed charge, and the layer was put at the interface by hand. The potentials have no explicit long-range electrostatics. PET-MAD's energies favour large dipoles more than r²SCAN's do, so it probably exaggerates differences between layers. The slab's free faces can set its gap. The melt's height is fixed by an assumed volume for each oxide, which the added thickness mostly repeats.", "note": "This is one small glass. Its step scatters from glass to glass by 0.6 to 1.2 V, depending on the layer, so only the mean of many is a prediction. A state's shares are as the DFT code divides it among the atoms, and another division would give other shares.", "zero_of_the_shifts": "The blank only adds HfO₂ to HfO₂, which should shift nothing, yet its vacuum step lies 0.26 ± 0.05 V from that of the stack with no layer, for an unknown cause. So the zero of these shifts is unsure by about that much, and those from the blank were mostly more negative than the measured ones.", "threshold_shift_of_all_cells_V": {"mean": -0.38, "standard_error": 0.066, "cells": 128, "mean_from_the_stack_with_no_layer": -0.116}, "r2SCAN": {"vacuum_step_hafnia_less_silica_eV": 0.124, "slab_gap_eV": 2.848, "highest_filled_state_shares": {"Si": 0.0, "O": 0.95, "Hf": 0.05, "Nb": 0.0, "Li": 0.0}, "lowest_empty_state_shares": {"Si": 0.02, "O": 0.31, "Hf": 0.01, "Nb": 0.67, "Li": 0.0}, "threshold_shift_V": -2.216, "largest_force_left_eV_per_angstrom": 0.097, "dopants": {"Li": {"effective_coordination_number": 2.89, "oxygen_bond_angstrom": 1.912, "share_of_its_oxygens_on_Si": 0.67, "share_of_its_oxygens_on_Hf": 0.67}, "Nb": {"effective_coordination_number": 4.63, "oxygen_bond_angstrom": 1.909, "share_of_its_oxygens_on_Si": 0.22, "share_of_its_oxygens_on_Hf": 0.67}}, "Si_O_Si_bridges": 43, "oxygens_on_one_Si": 10, "O_O_bonds": 0}, "structure_from_the_learned_potentials": {"cell_angstrom": [10.5, 10.5, 29.0], "elements": "Si O Si Si Si O O O O Si O O Si O O O O O Si O O Si O O Si Si O Si O Si O O O O Si O O Si O Si O O O Si Si O Si Si Si O Si O O O Si O O O O O O O O Si O O O O O Si O O O Hf Hf Hf Hf Hf Hf O Hf O Hf O O O O O Hf Hf O O O O Hf O O O Hf O O O O O Hf O O O O Hf Hf Hf Hf O O O O O O O O Hf O Hf O O O Hf O O O O Hf O O O O Hf O Hf O O Hf O Nb O Nb O O Nb Nb O O O O O O O O O O Li Nb O Nb O O Li", "tags": "111101100011101111100011001001100010010001111001001111000110010000110111121221211111212122211222211112121211212212112211112112211122112222221222111111111111111111111111", "positions_angstrom": [[7.808, 8.806, 11.266], [7.445, 10.342, 11.446], [4.705, 7.434, 13.64], [2.298, 7.244, 9.423], [8.864, 7.868, 6.303], [10.426, 1.806, 11.913], [1.467, 6.039, 10.145], [5.533, 2.681, 6.64], [7.373, 4.471, 6.0], [2.384, 2.802, 8.856], [2.446, 2.008, 13.469], [9.242, 3.699, 10.185], [4.682, 4.974, 11.744], [10.433, 10.126, 8.531], [4.397, 10.06, 10.438], [8.684, 1.228, 9.708], [9.117, 8.28, 10.33], [3.396, 1.82, 9.661], [8.042, 7.446, 9.352], [9.747, 3.645, 5.352], [7.304, 3.575, 8.444], [9.928, 2.061, 5.732], [4.943, 6.385, 12.434], [8.046, 8.253, 12.748], [4.35, 5.27, 8.76], [6.373, 3.944, 7.151], [10.343, 9.538, 12.833], [0.784, 9.171, 7.519], [3.167, 4.187, 8.641], [1.6, 5.457, 11.678], [0.471, 4.292, 11.96], [6.188, 0.344, 5.622], [8.029, 0.079, 7.467], [1.421, 7.861, 8.205], [0.013, 3.096, 10.946], [2.064, 2.247, 7.393], [4.922, 0.519, 7.974], [7.118, 3.511, 12.957], [10.311, 8.581, 6.382], [8.949, 4.845, 6.133], [3.718, 6.763, 8.84], [0.966, 6.519, 12.703], [6.136, 7.407, 14.466], [8.543, 4.471, 8.989], [4.683, 0.863, 9.531], [1.906, 10.106, 6.836], [2.13, 1.106, 6.259], [7.442, 1.299, 10.765], [5.07, 1.144, 6.474], [5.334, 5.141, 7.492], [3.477, 9.326, 11.529], [4.368, 8.781, 12.76], [6.024, 1.576, 10.059], [8.042, 5.87, 9.6], [7.746, 10.481, 5.861], [3.649, 1.097, 5.676], [9.071, 6.394, 5.628], [5.103, 4.989, 10.173], [5.566, 3.861, 12.508], [9.815, 1.931, 7.361], [0.899, 1.515, 5.261], [2.308, 10.234, 12.16], [9.45, 4.824, 7.69], [9.256, 0.728, 8.3], [8.181, 7.773, 7.788], [7.981, 8.925, 5.422], [3.054, 4.764, 11.846], [7.653, 2.384, 11.91], [8.751, 1.072, 5.144], [9.183, 8.847, 13.791], [6.772, 8.068, 10.208], [1.094, 2.903, 9.78], [1.586, 6.493, 20.131], [6.96, 9.278, 23.427], [9.288, 3.863, 16.478], [8.71, 6.694, 22.328], [5.208, 1.442, 22.325], [3.425, 5.164, 19.671], [5.208, 6.691, 22.329], [8.787, 10.053, 18.233], [6.969, 4.962, 19.76], [10.277, 8.588, 19.615], [9.81, 0.047, 16.496], [10.432, 4.206, 14.9], [1.707, 0.073, 23.796], [1.69, 1.304, 20.181], [10.463, 5.285, 21.849], [0.6, 0.594, 14.854], [10.459, 9.28, 23.428], [1.708, 6.692, 22.332], [10.455, 0.034, 21.844], [8.745, 1.067, 20.239], [8.635, 3.965, 19.631], [3.457, 0.029, 21.841], [10.459, 4.028, 23.43], [6.96, 2.555, 22.038], [1.706, 2.878, 23.853], [8.739, 1.945, 16.269], [10.34, 5.068, 19.688], [3.556, 7.145, 14.716], [6.565, 1.051, 17.717], [8.71, 8.129, 23.855], [0.128, 3.891, 17.884], [5.208, 0.07, 23.798], [8.67, 7.88, 18.634], [10.46, 7.811, 22.037], [3.449, 1.509, 18.32], [4.585, 9.49, 18.658], [8.707, 0.071, 23.802], [5.337, 7.666, 18.609], [8.71, 1.443, 22.327], [3.459, 9.278, 23.426], [1.332, 7.744, 18.427], [1.708, 8.132, 23.856], [3.363, 6.931, 18.36], [8.142, 4.775, 12.857], [6.961, 0.028, 21.842], [3.458, 7.804, 22.04], [4.856, 2.004, 15.644], [8.639, 6.491, 20.254], [0.404, 8.935, 16.931], [7.049, 0.238, 19.528], [10.458, 2.562, 22.035], [9.764, 5.557, 13.701], [5.162, 6.614, 16.751], [6.96, 7.805, 22.038], [8.706, 5.32, 23.799], [1.741, 2.617, 18.34], [7.096, 6.354, 18.199], [7.087, 3.812, 17.115], [5.209, 2.878, 23.852], [3.455, 5.277, 21.846], [10.494, 0.064, 19.671], [10.13, 6.456, 18.186], [6.956, 5.279, 21.844], [3.458, 2.555, 22.038], [5.207, 5.32, 23.802], [3.457, 4.027, 23.429], [8.71, 2.879, 23.855], [1.706, 1.444, 22.324], [7.816, 8.15, 16.664], [5.209, 8.13, 23.852], [6.959, 4.026, 23.427], [1.708, 5.321, 23.808], [6.99, 6.714, 16.017], [2.546, 8.245, 10.689], [3.303, 5.924, 16.386], [9.768, 7.469, 14.427], [8.336, 5.503, 15.521], [3.228, 2.718, 15.034], [6.704, 2.237, 16.31], [1.739, 3.976, 19.865], [3.443, 4.563, 14.968], [3.115, 4.456, 17.668], [8.711, 9.883, 14.899], [5.167, 6.588, 20.22], [0.388, 1.125, 17.962], [1.989, 2.442, 16.261], [6.942, 8.732, 19.432], [7.077, 2.907, 14.442], [2.056, 9.477, 19.267], [0.63, 8.228, 11.706], [3.52, 0.238, 19.61], [1.66, 6.652, 16.53], [0.982, 0.721, 13.104], [5.267, 1.016, 20.244], [5.16, 4.137, 19.628], [0.832, 7.863, 15.438]]}, "structure_after_r2SCAN": {"cell_angstrom": [10.5, 10.5, 29.0], "elements": "Si O Si Si Si O O O O Si O O Si O O O O O Si O O Si O O Si Si O Si O Si O O O O Si O O Si O Si O O O Si Si O Si Si Si O Si O O O Si O O O O O O O O Si O O O O O Si O O O Hf Hf Hf Hf Hf Hf O Hf O Hf O O O O O Hf Hf O O O O Hf O O O Hf O O O O O Hf O O O O Hf Hf Hf Hf O O O O O O O O Hf O Hf O O O Hf O O O O Hf O O O O Hf O Hf O O Hf O Nb O Nb O O Nb Nb O O O O O O O O O O Li Nb O Nb O O Li", "tags": "111101100011101111100011001001100010010001111001001111000110010000110111121221211111212122211222211112121211212212112211112112211122112222221222111111111111111111111111", "positions_angstrom": [[7.778, 8.841, 11.243], [7.419, 10.379, 11.411], [4.694, 7.504, 13.605], [2.306, 7.26, 9.426], [8.864, 7.868, 6.303], [10.391, 1.849, 11.881], [1.463, 6.063, 10.131], [5.533, 2.681, 6.64], [7.373, 4.471, 6.0], [2.384, 2.802, 8.856], [2.36, 2.147, 13.388], [9.249, 3.726, 10.17], [4.672, 5.031, 11.738], [10.433, 10.126, 8.531], [4.396, 10.081, 10.413], [8.672, 1.252, 9.688], [9.09, 8.301, 10.317], [3.39, 1.824, 9.658], [8.02, 7.459, 9.352], [9.747, 3.645, 5.352], [7.304, 3.575, 8.444], [9.928, 2.061, 5.732], [4.956, 6.447, 12.407], [8.01, 8.305, 12.73], [4.35, 5.27, 8.76], [6.373, 3.944, 7.151], [10.279, 9.654, 12.759], [0.784, 9.171, 7.519], [3.167, 4.187, 8.641], [1.582, 5.513, 11.676], [0.48, 4.334, 11.931], [6.188, 0.344, 5.622], [8.029, 0.079, 7.467], [1.421, 7.861, 8.205], [0.021, 3.139, 10.936], [2.064, 2.247, 7.393], [4.922, 0.519, 7.974], [7.112, 3.596, 12.906], [10.311, 8.581, 6.382], [8.949, 4.845, 6.133], [3.718, 6.763, 8.84], [0.924, 6.594, 12.665], [6.102, 7.48, 14.448], [8.535, 4.487, 8.988], [4.685, 0.884, 9.525], [1.906, 10.106, 6.836], [2.13, 1.106, 6.259], [7.433, 1.341, 10.75], [5.07, 1.144, 6.474], [5.334, 5.141, 7.492], [3.481, 9.368, 11.519], [4.429, 8.851, 12.711], [6.014, 1.617, 10.039], [8.017, 5.883, 9.588], [7.746, 10.481, 5.861], [3.649, 1.097, 5.676], [9.071, 6.394, 5.628], [5.104, 5.008, 10.17], [5.541, 3.91, 12.5], [9.815, 1.931, 7.361], [0.899, 1.515, 5.261], [2.317, 10.257, 12.18], [9.45, 4.824, 7.69], [9.256, 0.728, 8.3], [8.181, 7.773, 7.788], [7.981, 8.925, 5.422], [3.046, 4.843, 11.85], [7.628, 2.443, 11.877], [8.751, 1.072, 5.144], [9.14, 8.977, 13.746], [6.746, 8.095, 10.186], [1.088, 2.917, 9.761], [1.453, 6.737, 20.085], [6.813, 9.53, 23.37], [9.178, 4.024, 16.39], [8.563, 6.946, 22.271], [5.061, 1.694, 22.268], [3.295, 5.403, 19.622], [5.061, 6.944, 22.272], [8.66, 10.269, 18.169], [6.839, 5.22, 19.73], [10.152, 8.831, 19.572], [9.696, 0.232, 16.449], [10.361, 4.328, 14.828], [1.56, 0.325, 23.74], [1.546, 1.56, 20.118], [10.316, 5.537, 21.792], [0.585, 0.67, 14.817], [10.312, 9.533, 23.371], [1.561, 6.944, 22.276], [10.309, 0.287, 21.787], [8.598, 1.306, 20.169], [8.493, 4.215, 19.587], [3.31, 0.282, 21.784], [10.312, 4.28, 23.373], [6.813, 2.807, 21.981], [1.56, 3.131, 23.796], [8.626, 2.106, 16.254], [10.211, 5.296, 19.639], [3.484, 7.271, 14.623], [6.434, 1.274, 17.676], [8.563, 8.382, 23.798], [-0.027, 4.097, 17.824], [5.061, 0.323, 23.741], [8.572, 8.113, 18.574], [10.313, 8.063, 21.981], [3.317, 1.743, 18.262], [4.445, 9.716, 18.647], [8.56, 0.323, 23.745], [5.209, 7.914, 18.553], [8.563, 1.695, 22.27], [3.312, 9.53, 23.369], [1.228, 7.977, 18.4], [1.562, 8.384, 23.799], [3.244, 7.154, 18.314], [8.115, 4.87, 12.767], [6.814, 0.28, 21.785], [3.311, 8.056, 21.983], [4.784, 2.182, 15.523], [8.497, 6.74, 20.191], [0.267, 9.131, 16.91], [6.908, 0.457, 19.494], [10.312, 2.815, 21.978], [9.684, 5.707, 13.68], [5.039, 6.845, 16.71], [6.813, 8.057, 21.982], [8.559, 5.573, 23.742], [1.613, 2.851, 18.264], [6.979, 6.567, 18.128], [6.981, 4.05, 16.977], [5.062, 3.131, 23.795], [3.308, 5.53, 21.789], [10.356, 0.308, 19.614], [10.028, 6.682, 18.142], [6.81, 5.531, 21.787], [3.311, 2.808, 21.981], [5.06, 5.572, 23.745], [3.311, 4.279, 23.372], [8.564, 3.131, 23.798], [1.559, 1.696, 22.267], [7.748, 8.318, 16.566], [5.062, 8.382, 23.796], [6.812, 4.279, 23.37], [1.562, 5.574, 23.752], [6.923, 6.837, 16.038], [2.562, 8.274, 10.68], [3.212, 6.14, 16.343], [9.773, 7.631, 14.395], [8.312, 5.693, 15.429], [3.147, 2.892, 14.949], [6.597, 2.423, 16.254], [1.605, 4.22, 19.793], [3.38, 4.728, 14.948], [2.979, 4.68, 17.615], [8.646, 10.051, 14.809], [5.052, 6.841, 20.161], [0.28, 1.336, 17.88], [1.907, 2.642, 16.182], [6.826, 8.955, 19.353], [7.105, 3.027, 14.397], [1.916, 9.726, 19.212], [0.661, 8.313, 11.756], [3.376, 0.491, 19.57], [1.581, 6.895, 16.479], [0.972, 0.796, 13.078], [5.125, 1.263, 20.187], [5.034, 4.391, 19.559], [0.759, 8.11, 15.423]]}, "run_times": ["melt and quench of 2 cells with the learned potential PET-MAD, 64 runs (168 atoms): 2,368 to 6,025 s each on 4 vCPUs (AMD EPYC, Intel Xeon).", "r²SCAN relaxation, 128 runs (168 atoms): 86 to 1,017 s each on 16 vCPUs (AMD EPYC, Intel Xeon).", "HSE06 single point, 4 runs (168 atoms): 381 to 480 s each on 16 vCPUs (AMD EPYC)."]}